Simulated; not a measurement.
{"material": "amorphous SiO₂/largely crystalline HfO₂ with an oxide layer of 75% V and 25% Tc", "family": "dipole layers between amorphous silica and largely crystalline hafnia", "design": {"dopant": "Tc", "codopant": "V", "share": 75}, "added_cations_1e14_per_cm2": {"Tc": 1.81, "V": 5.44}, "method": "Learned potentials made this structure. NEP89 quenched the two films, and PET-MAD relaxed them, and then, with every mass set to 25 u, melted the middle of the stack at 5000 K, held it at 3200 K for 4.5 ps, cooled it to 1400 K in 9 ps and then to 100 K, and relaxed it. r²SCAN at 500 eV (PAW, Γ point, dipole correction) then relaxed it for up to 12 steps, towards 0.12 eV/Å. Atoms tagged 0 stayed where the potentials put them, and those tagged 2 moved as one body. The undoped stacks' and crystalline oxides' values were calculated beforehand in the DFT code, with the same PAW files. A threshold shift is the vacuum step of a blank, which is the same stack with a layer of HfO₂, less this stack's. In trials with Tc alone, no chain of bonds joined the silica to the hafnia in 8 of 11 cells. The shift of such a cell is that of two separate faces with the oxide between them, and not of a bonded gate stack.", "check_against_measurements": "This method missed its check: for six elements, differences between mean shifts were 0.32 V off, where 0.25 was allowed and predicting no change gives 0.44. That supports a large change's direction, and not its size. The other quantities are unchecked. No measured shift was compared for Tc. No measured shift was compared for V.", "limits": "There is no silicon channel, gate metal or fixed charge, and the layer was put at the interface by hand. The potentials have no explicit long-range electrostatics. PET-MAD's energies favour large dipoles more than r²SCAN's do, so it probably exaggerates differences between layers. The slab's free faces can set its gap. The melt's height is fixed by an assumed volume for each oxide, which the added thickness mostly repeats.", "note": "This is one small glass. Its step scatters from glass to glass by 0.6 to 1.2 V, depending on the layer, so only the mean of many is a prediction. A state's shares are as the DFT code divides it among the atoms, and another division would give other shares.", "zero_of_the_shifts": "The blank only adds HfO₂ to HfO₂, which should shift nothing, yet its vacuum step lies 0.26 ± 0.05 V from that of the stack with no layer, for an unknown cause. So the zero of these shifts is unsure by about that much, and those from the blank were mostly more negative than the measured ones. This layer's mean shift is negative from the blank and positive from the stack with no layer, so the calculation doesn't show which way it moves a threshold.", "left_out_of_the_mean_because": "the gap was under 0.2 eV", "r2SCAN": {"vacuum_step_hafnia_less_silica_eV": -0.725, "slab_gap_eV": 0.011, "highest_filled_state_shares": {"Si": 0.01, "O": 0.65, "Hf": 0.01, "V": 0.02, "Tc": 0.31}, "lowest_empty_state_shares": {"Si": 0.01, "O": 0.73, "Hf": 0.02, "V": 0.02, "Tc": 0.22}, "threshold_shift_V": -0.754, "largest_force_left_eV_per_angstrom": 0.098, "dopants": {"Tc": {"effective_coordination_number": 3.82, "oxygen_bond_angstrom": 1.731, "share_of_its_oxygens_on_Si": 0.38, "share_of_its_oxygens_on_Hf": 0.12}, "V": {"effective_coordination_number": 4.04, "oxygen_bond_angstrom": 1.739, "share_of_its_oxygens_on_Si": 0.19, "share_of_its_oxygens_on_Hf": 0.63}}, "Si_O_Si_bridges": 44, "oxygens_on_one_Si": 8, "O_O_bonds": 0}, "structure_from_the_learned_potentials": {"cell_angstrom": [10.5, 10.5, 30.0], "elements": "Si O Si O O O O O O Si O O Si O O O Si O O O Si O O O Si O O O O O Si O Si Si Si Si Si Si O O O O O Si Si O O O Si O O Si O Si Si O O Si O Si O O O O Si O O O O O Si O O Hf O O O O O O O O Hf Hf O Hf O O Hf O O O O O O O O O Hf Hf Hf Hf Hf Hf Hf O Hf O O O O O Hf Hf Hf Hf O O O Hf O O O Hf O O O Hf O O O O O Hf Hf O O O O Hf O Hf O O O V O O O O O O V O O O V O O O V O Tc O O O V Tc O V O O O O", "tags": "001010011000010001111111000001010000111000110110110101100110010001101110211221221112112121212112221212111221111211212211222211222212122112121221111111111111111111111111111111", "positions_angstrom": [[4.132, 8.754, 5.742], [2.688, 8.373, 5.041], [9.156, 10.234, 12.434], [7.721, 10.191, 6.104], [8.525, 8.841, 11.866], [3.812, 10.216, 6.35], [1.936, 1.716, 5.861], [4.546, 0.262, 9.912], [3.812, 9.254, 11.935], [5.612, 3.394, 6.454], [0.353, 2.418, 7.951], [10.269, 0.332, 6.457], [8.254, 7.881, 8.278], [9.415, 3.058, 10.108], [8.756, 3.938, 7.713], [3.432, 5.638, 8.161], [9.342, 2.672, 8.544], [2.148, 1.108, 10.652], [2.509, 4.705, 11.972], [10.482, 5.222, 11.65], [3.221, 7.911, 11.28], [4.052, 2.84, 10.015], [6.582, 2.424, 10.575], [1.554, 5.988, 9.747], [0.407, 1.832, 6.412], [3.043, 1.366, 8.13], [9.001, 9.326, 8.261], [4.945, 4.82, 6.031], [0.233, 7.231, 5.362], [1.873, 7.279, 11.946], [9.237, 6.753, 5.801], [3.027, 8.131, 9.672], [8.638, 3.799, 6.086], [2.546, 6.866, 8.786], [3.883, 5.871, 6.606], [1.753, 7.31, 5.888], [1.486, 5.786, 11.357], [6.842, 1.713, 12.042], [6.176, 8.904, 10.735], [9.83, 2.774, 5.585], [2.514, 5.866, 5.71], [5.71, 3.415, 8.059], [0.725, 2.521, 12.317], [3.305, 4.412, 13.385], [7.04, 8.724, 5.884], [9.878, 0.449, 16.577], [9.031, 10.233, 14.019], [8.46, 1.379, 8.066], [5.548, 3.389, 9.727], [0.18, 10.44, 11.907], [4.424, 7.41, 6.631], [7.398, 7.926, 11.151], [5.634, 8.903, 5.08], [5.456, 5.77, 11.777], [1.399, 1.002, 12.093], [9.16, 6.843, 7.424], [8.917, 5.226, 5.373], [3.407, 1.392, 9.69], [8.015, 7.34, 9.763], [3.354, 1.25, 6.562], [6.888, 8.104, 7.406], [10.315, 5.891, 16.237], [7.098, 3.296, 5.789], [4.581, 2.198, 6.05], [8.854, 0.055, 7.216], [3.711, 2.847, 13.498], [5.765, 0.511, 12.245], [1.863, 7.658, 7.508], [6.826, 6.658, 12.013], [5.744, 4.804, 10.49], [5.084, 9.984, 11.214], [8.114, 7.74, 5.138], [9.163, 1.497, 24.905], [6.913, 1.548, 19.689], [8.011, 4.916, 21.299], [6.354, 1.495, 24.955], [9.164, 4.999, 24.903], [8.585, 5.998, 19.245], [1.424, 3.246, 23.144], [3.92, 8.496, 24.906], [5.945, 6.9, 19.466], [0.194, 5.024, 21.146], [1.558, 8.308, 19.646], [10.458, 10.244, 24.532], [5.209, 1.357, 15.23], [4.22, 3.22, 20.815], [3.914, 1.502, 24.901], [5.643, 3.096, 19.209], [7.792, 1.497, 23.432], [6.105, 10.147, 19.499], [3.955, 6.745, 22.946], [8.816, 0.697, 19.066], [9.17, 8.498, 24.906], [6.812, 2.596, 13.375], [2.682, 3.133, 19.504], [3.911, 5.0, 24.907], [6.353, 4.995, 24.956], [3.949, 3.253, 22.946], [6.829, 4.906, 19.272], [5.208, 6.746, 24.532], [9.513, 6.66, 20.847], [2.543, 4.997, 23.43], [9.486, 3.401, 20.753], [8.737, 6.675, 17.332], [4.283, 6.712, 20.844], [6.674, 3.246, 23.143], [10.461, 6.746, 24.528], [3.357, 0.346, 19.124], [2.776, 8.566, 21.259], [8.123, 1.558, 21.327], [0.258, 1.789, 20.908], [9.2, 3.245, 22.949], [1.584, 4.956, 19.519], [9.573, 2.186, 17.583], [7.791, 4.997, 23.432], [4.328, 10.315, 20.879], [9.203, 10.245, 22.948], [1.105, 4.997, 24.953], [1.89, 8.794, 17.667], [9.75, 0.064, 20.768], [1.104, 1.495, 24.959], [6.36, 8.498, 24.958], [6.678, 10.245, 23.14], [5.204, 3.247, 24.53], [4.586, 8.593, 17.303], [8.13, 3.18, 19.139], [6.679, 6.748, 23.145], [5.211, 10.245, 24.53], [1.428, 10.247, 23.144], [3.954, 10.243, 22.949], [10.389, 8.501, 20.924], [9.204, 6.748, 22.946], [2.936, 6.697, 19.387], [2.547, 8.498, 23.432], [2.54, 1.497, 23.433], [2.89, 1.41, 21.352], [2.846, 4.973, 21.293], [1.43, 6.748, 23.138], [7.873, 8.338, 21.177], [10.454, 3.245, 24.532], [0.399, 6.718, 19.193], [7.796, 8.497, 23.433], [1.111, 8.495, 24.955], [5.249, 8.512, 21.138], [3.071, 7.324, 15.502], [3.47, 1.471, 14.627], [8.996, 3.808, 13.315], [5.436, 1.505, 21.157], [1.119, 1.61, 18.116], [1.014, 10.277, 19.806], [5.829, 3.901, 15.571], [2.258, 4.803, 14.578], [6.764, 8.462, 19.799], [0.008, 3.695, 18.971], [1.95, 4.87, 17.421], [3.368, 10.1, 15.394], [1.98, 1.344, 19.488], [7.833, 2.29, 16.399], [7.875, 8.311, 18.565], [7.177, 5.542, 17.336], [6.519, 2.537, 15.216], [2.655, 2.154, 15.773], [3.159, 8.722, 16.424], [0.141, 3.315, 16.151], [4.788, 5.124, 13.112], [8.816, 8.299, 16.136], [9.792, 9.606, 15.534], [9.749, 3.509, 11.887], [0.775, 9.05, 15.248], [1.07, 4.722, 16.025], [5.328, 4.96, 20.815], [8.369, 1.091, 11.881], [4.351, 6.793, 11.256], [2.302, 0.708, 13.358]]}, "structure_after_r2SCAN": {"cell_angstrom": [10.5, 10.5, 30.0], "elements": "Si O Si O O O O O O Si O O Si O O O Si O O O Si O O O Si O O O O O Si O Si Si Si Si Si Si O O O O O Si Si O O O Si O O Si O Si Si O O Si O Si O O O O Si O O O O O Si O O Hf O O O O O O O O Hf Hf O Hf O O Hf O O O O O O O O O Hf Hf Hf Hf Hf Hf Hf O Hf O O O O O Hf Hf Hf Hf O O O Hf O O O Hf O O O Hf O O O O O Hf Hf O O O O Hf O Hf O O O V O O O O O O V O O O V O O O V O Tc O O O V Tc O V O O O O", "tags": "001010011000010001111111000001010000111000110110110101100110010001101110211221221112112121212112221212111221111211212211222211222212122112121221111111111111111111111111111111", "positions_angstrom": [[4.132, 8.754, 5.742], [2.688, 8.373, 5.041], [9.237, 10.065, 12.214], [7.721, 10.191, 6.104], [8.687, 8.584, 11.842], [3.812, 10.216, 6.35], [1.936, 1.716, 5.861], [4.564, 0.121, 9.816], [3.924, 9.162, 11.928], [5.612, 3.394, 6.454], [0.353, 2.418, 7.951], [10.269, 0.332, 6.457], [8.254, 7.881, 8.278], [9.414, 3.085, 10.125], [8.756, 3.938, 7.713], [3.432, 5.638, 8.161], [9.342, 2.672, 8.544], [2.211, 1.063, 10.622], [2.605, 4.537, 11.727], [10.582, 5.243, 11.634], [3.334, 7.823, 11.279], [4.151, 2.733, 10.043], [6.699, 2.318, 10.396], [1.52, 5.995, 9.707], [0.407, 1.832, 6.412], [3.043, 1.366, 8.13], [9.001, 9.326, 8.261], [4.945, 4.82, 6.031], [0.233, 7.231, 5.362], [2.034, 7.146, 11.979], [9.237, 6.753, 5.801], [3.051, 8.096, 9.695], [8.638, 3.799, 6.086], [2.546, 6.866, 8.786], [3.883, 5.871, 6.606], [1.753, 7.31, 5.888], [1.62, 5.728, 11.291], [6.981, 1.519, 11.794], [6.292, 8.845, 10.735], [9.83, 2.774, 5.585], [2.514, 5.866, 5.71], [5.71, 3.415, 8.059], [0.626, 2.329, 12.278], [3.428, 4.213, 13.129], [7.04, 8.724, 5.884], [10.335, 0.114, 16.248], [9.095, 10.299, 13.788], [8.46, 1.379, 8.066], [5.616, 3.312, 9.688], [0.273, 10.269, 11.721], [4.424, 7.41, 6.631], [7.473, 7.809, 11.13], [5.634, 8.903, 5.08], [5.555, 5.683, 11.696], [1.44, 0.849, 12.019], [9.16, 6.843, 7.424], [8.917, 5.226, 5.373], [3.476, 1.317, 9.666], [8.027, 7.243, 9.719], [3.354, 1.25, 6.562], [6.888, 8.104, 7.406], [10.533, 5.692, 15.885], [7.098, 3.296, 5.789], [4.581, 2.198, 6.05], [8.854, 0.055, 7.216], [3.848, 2.66, 13.216], [5.762, 0.498, 12.111], [1.863, 7.658, 7.508], [6.905, 6.556, 11.999], [5.865, 4.718, 10.433], [5.144, 9.896, 11.133], [8.114, 7.74, 5.138], [9.633, 1.226, 24.455], [7.327, 1.268, 19.25], [8.518, 4.664, 20.819], [6.824, 1.223, 24.505], [9.634, 4.728, 24.453], [9.071, 5.769, 18.701], [1.894, 2.975, 22.694], [4.39, 8.224, 24.456], [6.439, 6.642, 19.105], [0.655, 4.668, 20.679], [2.038, 8.029, 19.184], [10.928, 9.973, 24.082], [5.436, 1.128, 14.894], [4.701, 2.96, 20.371], [4.384, 1.231, 24.451], [6.097, 2.836, 18.77], [8.262, 1.225, 22.982], [6.474, 9.879, 19.035], [4.426, 6.474, 22.496], [9.175, 0.374, 18.643], [9.64, 8.226, 24.456], [7.169, 2.374, 13.128], [3.134, 2.818, 19.086], [4.382, 4.728, 24.457], [6.823, 4.724, 24.506], [4.419, 2.982, 22.496], [7.298, 4.635, 18.878], [5.678, 6.475, 24.082], [9.992, 6.34, 20.376], [3.013, 4.726, 22.98], [9.936, 3.039, 20.38], [8.866, 6.482, 16.814], [4.777, 6.442, 20.415], [7.144, 2.975, 22.692], [10.931, 6.475, 24.078], [3.68, -0.008, 18.718], [3.256, 8.33, 20.777], [8.567, 1.279, 20.88], [0.71, 1.407, 20.484], [9.67, 2.974, 22.498], [2.097, 4.688, 19.122], [9.896, 1.849, 17.166], [8.261, 4.725, 22.982], [4.769, 10.008, 20.443], [9.673, 9.973, 22.498], [1.575, 4.726, 24.503], [2.291, 8.287, 17.112], [10.138, -0.315, 20.318], [1.574, 1.224, 24.509], [6.831, 8.226, 24.508], [7.148, 9.974, 22.69], [5.674, 2.975, 24.08], [5.065, 8.27, 16.75], [8.601, 2.907, 18.735], [7.149, 6.476, 22.695], [5.681, 9.973, 24.08], [1.898, 9.975, 22.694], [4.424, 9.972, 22.499], [10.893, 8.203, 20.498], [9.674, 6.476, 22.496], [3.453, 6.416, 18.939], [3.017, 8.226, 22.982], [3.01, 1.226, 22.983], [3.298, 1.102, 20.884], [3.339, 4.701, 20.839], [1.9, 6.477, 22.688], [8.392, 8.217, 20.686], [10.924, 2.974, 24.082], [0.941, 6.399, 18.878], [8.266, 8.225, 22.983], [1.581, 8.224, 24.505], [5.751, 8.253, 20.743], [3.538, 7.202, 14.776], [3.672, 1.318, 14.417], [9.05, 3.902, 13.214], [5.858, 1.226, 20.706], [1.424, 1.482, 17.801], [1.33, 9.963, 19.18], [6.147, 3.63, 15.293], [2.344, 4.63, 14.262], [7.198, 8.24, 19.383], [0.49, 3.304, 18.552], [2.248, 4.64, 17.022], [3.564, 9.952, 15.149], [2.358, 1.034, 19.18], [8.09, 1.907, 16.104], [8.235, 8.088, 18.077], [7.395, 5.263, 16.943], [6.791, 2.246, 14.936], [3.003, 2.06, 15.614], [3.603, 8.416, 15.935], [0.349, 3.064, 15.757], [4.87, 4.986, 12.98], [8.955, 8.078, 15.567], [9.97, 9.394, 15.086], [9.906, 3.565, 11.852], [0.826, 8.781, 14.504], [1.252, 4.499, 15.706], [5.814, 4.681, 20.408], [8.359, 0.712, 11.457], [4.468, 6.714, 11.148], [2.31, 0.615, 13.305]]}, "run_times": ["melt and quench of 2 cells with the learned potential PET-MAD, 64 runs (174 atoms): 2,580 to 5,944 s each on 4 vCPUs (AMD EPYC, Intel Xeon).", "r²SCAN relaxation, 127 runs (174 atoms): 127 to 1,290 s each on 16 vCPUs (AMD EPYC, Intel Xeon).", "HSE06 single point, 4 runs (174 atoms): 1,443 to 2,003 s each on 16 vCPUs (Intel Xeon)."]}